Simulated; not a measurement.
{"formula": "TbAg(C2O4)(SO4)·H2O", "space_group": "C2/m", "property": "electronic permittivity and Born charges", "method": {"name": "HSE06 perturbation theory, with the ions held, on the structure from r²SCAN+rVV10", "program": "our DFT code", "known_error": "In our tests of HSE06 on 19 crystals without moments, the electronic permittivity was typically 2% from the measured one, and at worst 35% too low, but no tested crystal was molecular or hydrogen-bonded or had 4f in the core."}, "notes": ["The indices and the reflectance, at normal incidence, hold well below the gap and above the vibrations, and the polarisability is by Clausius and Mossotti's relation. A single permittivity is a mean over directions, and the single index and the reflectance follow from the mean electronic permittivity. The principal indices are listed lowest first, and the birefringence is their spread.", "Tensors have x along a and y in the plane of a and b, and a Born tensor is that of the atom at its site's listed position, with a row for each direction of the field. An element's sites are numbered in the structure's order.", "The remaining notes are on the crystal's structure and ground state.", "Tb is calculated as trivalent, with its 4f electrons held in the core, so their moment and levels are left out. Its PAW file is pslibrary's, regenerated with an added f projector that was set by agreement with VASP.", "Tb's filled 4f level can really lie above the anions' bands, and narrow the gap greatly.", "r²SCAN+rVV10 puts Cu's and Ag's filled d levels too high, so such a compound's gap is typically 0.8 to 1.5 eV too narrow, and can close."], "caution": "Some of these results are doubtful; see the notes after them.", "values": {"electronic_permittivity": 2.72, "refractive_index": 1.65, "principal_refractive_indices": [1.616, 1.623, 1.708], "birefringence": 0.092, "reflectance_below_the_gap": 0.06, "electronic_polarisability_Å3_per_formula_unit": 16.4, "electronic_permittivity_tensor": [[2.79, 0, 0.14], [0, 2.61, 0], [0.14, 0, 2.76]], "born_charges_e": [{"site": "Ag", "mean": 1.25, "tensor": [[1.23, 0, -0.2], [0, 1.43, 0], [-0.29, 0, 1.1]]}, {"site": "Tb", "mean": 4.08, "tensor": [[4.16, 0, 0.66], [0, 3.97, 0], [0.49, 0, 4.11]]}, {"site": "H1", "mean": 0.56, "tensor": [[0.4, 0, -0.1], [0, 0.42, 0], [-0.04, 0, 0.86]]}, {"site": "H2", "mean": 0.66, "tensor": [[1.04, 0, 0.5], [0, 0.37, 0], [0.38, 0, 0.56]]}, {"site": "C1", "mean": 1.63, "tensor": [[2.06, 0, 0.88], [0, 1.22, 0], [1.03, 0, 1.6]]}, {"site": "C2", "mean": 1.57, "tensor": [[2.05, 0, 0.88], [0, 0.44, 0], [0.95, 0, 2.22]]}, {"site": "S", "mean": 3.83, "tensor": [[4.04, 0, -0.37], [0, 3.87, 0], [-0.02, 0, 3.59]]}, {"site": "O1", "mean": -1.47, "tensor": [[-1.73, 0, -0.72], [0, -0.57, 0], [-0.39, 0, -2.1]]}, {"site": "O2", "mean": -1.48, "tensor": [[-1.98, 0, -0.4], [0, -0.54, 0], [-0.78, 0, -1.91]]}, {"site": "O3", "mean": -1.65, "tensor": [[-1.2, 0, 0.16], [0, -0.94, 0], [0.05, 0, -2.8]]}, {"site": "O4", "mean": -1.17, "tensor": [[-1.46, 0, 0.05], [0, -0.74, 0], [0.06, 0, -1.3]]}, {"site": "O5", "mean": -1.49, "tensor": [[-2.51, 0, -0.23], [0, -0.9, 0], [-0.25, 0, -1.07]]}, {"site": "O6", "mean": -1.42, "tensor": [[-1.63, 0.21, -0.78], [0, -1.4, 0.18], [-0.79, 0.29, -1.23]]}, {"site": "O7", "mean": -1.74, "tensor": [[-1.42, 0.55, 0.23], [0.6, -2.61, -0.31], [0.19, -0.4, -1.2]]}]}, "structure": {"cell": {"a": 13.526, "b": 6.876, "c": 9.011, "beta": 116.12}, "sites": [["Ag", "4i", 0.0818, 0, 0.1665], ["Tb", "4i", 0.2444, 0, 0.7623], ["H", "4i", 0.3053, 0, 0.4813], ["H", "4i", 0.4179, 0, 0.6416], ["C", "4g", 0, 0.39, 0], ["C", "4i", 0.0182, 0, 0.4305], ["S", "4i", 0.3283, 0, 0.2031], ["O", "4i", 0.0557, 0, 0.7154], ["O", "4i", 0.1198, 0, 0.4723], ["O", "4i", 0.2561, 0, 0.0229], ["O", "4i", 0.3378, 0, 0.6006], ["O", "4i", 0.4441, 0, 0.238], ["O", "8j", 0.0896, 0.3083, 0.0892], ["O", "8j", 0.1986, 0.3274, 0.7217]], "relaxed_in": "r²SCAN+rVV10", "starting_structure": "a calculated one from the Materials Project"}, "ground_state": {"method": "r²SCAN+rVV10", "program": "our DFT code", "energy_above_hull_meV_per_atom": 54, "magnetic_order_without_4f_moments": "none"}, "notes_on_the_results": {"notes": ["The structure's stability wasn't tested in HSE06. In r²SCAN+rVV10 a vibration at Γ is imaginary, at 240i cm⁻¹."]}, "run_times": {"this_property": ["Our DFT code, HSE06 single point (32 atoms, 12 k-points): 1.9 min on 16 vCPUs (Intel Xeon).", "Our DFT code, HSE06 DFPT permittivity and Born charges with their ground state (32 atoms, 12 k-points): 9.2 min on 16 vCPUs (Intel Xeon).", "Together these used 2.9 vCPU-hours."]}}